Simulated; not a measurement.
{"material": "amorphous C₅₈Si₄₂ at 2.608 g/cm³", "nominal_atomic_percent": {"C": 58.0, "Si": 42.0}, "how_its_cells_were_made": "Learned potentials (NEPs) cooled 6 melts of about 100 atoms (starting temperature 3400 to 4300 K) at 7.4 to 9.5 K/ps, at the stated density. Of several coolings of each, the amorphous one of lowest energy was annealed by the learned potential PET-MAD. The amorphous ones were 1 from NEP89 and 5 from the NEP fitted to PBEsol. VASP, in r²SCAN+rVV10 without spin, then relaxed each glass's atoms at 0 K. Springs hindered gas molecules from forming while it was hot. The density is an input. So fast a quench leaves far more dangling bonds than a real film has, and the composition may really crystallise or unmix.", "cell": "Number 1 of 6. One cell's values scatter about the glass's.", "atoms_in_the_cell": {"C": 58, "Si": 42}, "structure": {"method": "A learned potential's quench, last relaxed in r²SCAN+rVV10 by our DFT code.", "cubic_cell_side_angstrom": 10.611, "positions_angstrom": {"C": [[3.44, 1.03, 7.89], [2.52, 8.93, 6.86], [5.41, 3.93, 2.66], [2.16, 5.31, 2.86], [7.77, 1.33, 5.11], [0.91, 6.67, 7.72], [1.79, 3.9, 9.08], [9.4, 5.91, 0.04], [6.31, 0.15, 7.1], [7.75, 2.92, 7.98], [0.5, 3.11, 9.43], [9.17, 1.05, 10.05], [10.4, 9.53, 6.45], [4.31, 6.28, 1.22], [0.05, 6.07, 0.8], [7.2, 8.29, 9.29], [10.39, 10.47, 7.54], [2.61, 2.12, 3.69], [0.31, 8.72, 10.12], [5.9, 1.21, 9.98], [6.42, 1.47, 4.49], [5.77, 8.26, 9.72], [3.77, 6.94, 4.88], [4.24, 10.27, 4.71], [9.96, 4.44, 3.74], [6.64, 5.72, 7.14], [8.07, 7.25, 4.75], [5.77, 8.46, 6.26], [4.44, 0.37, 2.04], [4.77, 8.93, 9.06], [8.41, 3.58, 1.24], [1.85, 4.43, 5.79], [9.31, 1.4, 2.68], [0.56, 7.17, 4.77], [9.76, 1.19, 7.17], [1.49, 6.08, 0.12], [2.13, 4.63, 10.48], [6.55, 5.53, 10.14], [1.33, 1.47, 6.07], [3.65, 6.17, 7.8], [5.55, 4.53, 9.66], [6.96, 6.59, 1.96], [9.43, 8.7, 2.34], [4.63, 3.13, 7.73], [1.78, 8.32, 2.11], [1.76, 9.43, 2.93], [8.0, 9.34, 9.51], [9.16, 5.91, 9.28], [7.16, 9.55, 3.39], [4.98, 6.44, 4.43], [0.51, 2.87, 0.19], [9.88, 9.83, 5.12], [10.59, 1.89, 6.03], [4.53, 3.39, 1.66], [9.41, 4.91, 6.35], [6.67, 9.46, 6.46], [4.02, 2.1, 6.75], [1.46, 3.65, 0.95]], "Si": [[5.01, 4.99, 7.89], [5.13, 0.94, 5.76], [8.35, 10.36, 2.17], [2.63, 2.65, 5.47], [2.65, 3.45, 2.44], [5.79, 6.94, 0.45], [0.13, 8.8, 3.73], [9.52, 2.3, 8.69], [7.83, 7.84, 2.96], [6.43, 6.85, 5.62], [1.34, 7.42, 9.41], [9.56, 2.17, 0.9], [6.12, 2.85, 8.95], [6.52, 3.27, 4.07], [3.09, 0.3, 3.32], [7.82, 1.33, 6.92], [8.6, 3.26, 3.01], [9.83, 9.94, 9.35], [7.43, 6.41, 8.77], [4.09, 4.65, 0.27], [5.09, 0.13, 8.56], [0.04, 8.01, 1.16], [7.64, 4.23, 6.59], [3.28, 2.55, 9.05], [2.11, 5.17, 7.55], [9.46, 0.99, 4.49], [9.56, 6.1, 4.83], [0.05, 3.81, 5.46], [5.63, 10.59, 3.4], [1.94, 0.1, 7.19], [0.93, 7.99, 6.43], [5.36, 5.8, 2.71], [10.05, 5.73, 7.82], [7.85, 5.25, 0.84], [7.52, 0.29, 10.49], [2.59, 6.7, 1.59], [3.36, 7.93, 8.33], [2.11, 5.98, 4.56], [4.6, 1.64, 0.74], [8.0, 9.19, 5.11], [3.99, 8.69, 5.7], [0.45, 4.85, 2.22]]}}, "density": {"method": "It's an input.", "g_per_cm3": 2.61}, "pressure": {"method": "The static pressure at that density, in r²SCAN+rVV10 by our DFT code.", "known_error": "It was within 1.5 GPa of VASP's in 19 films. It depends on the quench, and isn't a prediction of a deposited film's stress.", "gpa": -5.5}, "thermal_conductivity": {"method": "Calculated by the harmonic theory of Allen and Feldman, in r²SCAN+rVV10 without spin, by our plane-wave PAW DFT code. That relaxed the cell's atoms again at its volume, to 0.003 eV/Å, and found its force constants by perturbation theory, at 500 eV and the k-point (¼, ¼, ¼). They were interpolated to 4×4×4 wavevectors. The long-ranged forces of the Born charges are left out in this cell, where the filled and empty levels at that k-point, which may be a defect's, lie within 0.5 eV, and the levels there are smeared by 0.05 eV. A mode's diffusivity sums its couplings to the others by the heat flux, and we gave that sum's delta function a Gaussian's standard deviation of 1.8 meV, which is four spacings of the lower half of the modes. The modes have Bose–Einstein statistics, and the structure is frozen at every temperature. Anharmonicity, the long free paths of sound waves, any electrons' heat and a film's interfaces are left out.", "known_error": "It failed its check, and can read far too low. For 17 films of silicon nitride, silicon and carbon at room temperature, it gave a median 0.7 of the measured value, and 0.4 to 1.0 for eight in ten. It told them apart no better than one constant does. Hydrogenated silicon came out at a third of the measured value, and a bulk diamond-like carbon at under a tenth. Three carbon films read 0.8 to 1.5 at room temperature, and 0.4 to 0.9 at 100 K.", "cautions": ["Some of these results are doubtful; see the notes after them."], "at_300_k_w_per_m_k": 1.2, "along_x_y_and_z_at_300_k_w_per_m_k": [1.25, 1.22, 1.13], "by_temperature_w_per_m_k": {"100 K": 0.507, "150 K": 0.789, "200 K": 0.983, "250 K": 1.11, "300 K": 1.2, "400 K": 1.3, "500 K": 1.36, "600 K": 1.39}, "notes_on_the_results": {"cautions": ["In this cell, halving or doubling the Gaussian changes the value at 300 K by 14%.", "In this cell, halving or doubling the Gaussian changes the value at 100 K by 28%."]}}, "run_times": ["r²SCAN+rVV10 relaxation, perturbation theory and Allen–Feldman sums in our DFT code (100 atoms): 603 s on 16 vCPUs (AMD EPYC)."]}